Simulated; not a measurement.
{"formula": "Y4NiBi", "space_group": "P2_1/m", "property": "electric field gradients and quadrupole couplings", "method": {"name": "r²SCAN", "program": "our DFT code", "known_error": "These runs use our DFT code's usual PAW data, as the ground state did."}, "notes": ["Spin–orbit coupling is left out, which can move the gradients at and beside Bi. In our tests it moved some heavy elements' by next to nothing, and Bi's in Bi₂Se₃ by over half.", "The gradients are those of the magnetic state, whose order, uneven filling of the orbitals or slight distortion can give a site a gradient or an asymmetry that the structure's symmetry forbids. Where it makes a site's atoms differ, the largest is given. An NQR line leaves out the hyperfine field of that order, which would split it.", "The remaining notes are on the crystal's structure and ground state.", "r²SCAN can give a metal moments that are too large, or that the real one lacks, and can choose the wrong order."], "caution": "Some of these results are doubtful; see the notes after them.", "values": {"sites": {"Y1": {"Vzz_1e21_V_per_m2": 4.04, "asymmetry": 0.81}, "Y2": {"Vzz_1e21_V_per_m2": 5.11, "asymmetry": 0.91}, "Y3": {"Vzz_1e21_V_per_m2": 5.22, "asymmetry": 0.51}, "Ni": {"Vzz_1e21_V_per_m2": 7.31, "asymmetry": 0.82, "isotope": "61Ni", "quadrupole_coupling_size_MHz": 28.6, "highest_NQR_line_MHz": 15.8}, "Bi": {"Vzz_1e21_V_per_m2": -21.6, "asymmetry": 0.24, "Vzz_axis": "at 28° to its shortest bond (to Y)", "isotope": "209Bi", "quadrupole_coupling_size_MHz": 221, "highest_NQR_line_MHz": 36.6}}}, "structure": {"cell": {"a": 6.156, "b": 6.657, "c": 8.627, "beta": 109.71}, "sites": [["Y", "2e", 0.0542, 0.25, 0.4165], ["Y", "2e", 0.0993, 0.25, 0.8706], ["Y", "4f", 0.4864, -0.0006, 0.2976], ["Ni", "2e", 0.7504, 0.25, 0.5655], ["Bi", "2e", 0.7114, 0.25, 0.048]], "relaxed_in": "r²SCAN", "starting_structure": "a calculated one from the Alexandria database"}, "ground_state": {"method": "r²SCAN", "program": "our DFT code", "energy_above_hull_meV_per_atom": 51, "magnetic_order": "ferromagnetic", "kind_of_order_is_decided_in_this_method": false}, "notes_on_the_results": {"notes": ["The gradients are for atoms at rest. Vzz is the tensor's principal value of largest size. A coupling is the size of eQVzz/h, for the isotope's tabulated quadrupole moment Q (Stone, IAEA, INDC(NDS)-0833, 2021, and for Bi arXiv:2503.19488). A site's number counts its element's sites in the structure's order.", "The gradient at Ni is less sure than the known error says. In our repeats of gradients over 0.3 × 10²¹ V/m² that passed our other checks, our DFT code's and VASP's sizes differed by over a quarter at 17 of 48 sites of Ni, against 4% of the sites of most other elements.", "At Y1, Y2, Y3 and Ni, a coarser mesh of k-points may change the gradient by up to a quarter, or by 0.04 × 10²¹ V/m² where it is small.", "Where the asymmetry is near 1, Vzz's sign and axis say little."]}, "run_times": {"this_property": ["Our DFT code, r²SCAN single point with electric field gradients (12 atoms, 576 k-points, spin-polarised): 3.6 min on 16 vCPUs (Intel Xeon).", "Our DFT code, r²SCAN single point with electric field gradients on a coarser k-mesh as a check (12 atoms, 270 k-points, spin-polarised): 1.8 min on 16 vCPUs (Intel Xeon).", "Together these used 86 vCPU-minutes."]}}